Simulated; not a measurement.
{"formula": "YTiO3", "space_group": "Pnma", "property": "the elastic constants, and the bulk, shear and Young's moduli", "method": {"name": "small strains, starting from the crystal as relaxed in revPBE", "program": "our DFT code", "run_in": "revPBE", "as_run": ["Our DFT code strained the relaxed crystal, in revPBE."], "in_general": "The cell is strained slightly along each independent direction, its atoms are relaxed, and the elastic constants are read from the stresses, in the ground state's own method and magnetic order. The moduli are Hill's means for a dense polycrystal at 0 K. They say how a perfect crystal gives at first, and nothing of when it yields or breaks. Our DFT code, VASP or ABINIT gives the forces and stresses, and our own scripts fit the constants to them. Outside our DFT code they also relax the atoms, and they correct VASP's stress for its cutoff.", "caveats": ["The ground state's runs didn't search the filling of the open d or f shell, so a state of lower energy, perhaps with a gap, may have been missed."]}, "notes": ["Our DFT code strained the relaxed crystal, in revPBE."], "structure": {"cell": {"a": 5.731, "b": 7.739, "c": 5.364}, "sites": [["Y", "4c", 0.071, 0.25, 0.4776], ["Ti", "4a", 0, 0, 0], ["O", "4c", 0.4532, 0.25, 0.6225], ["O", "8d", 0.1973, 0.5587, 0.691]], "relaxed_in": "revPBE", "starting_structure": "a measured one from the Crystallography Open Database"}, "values": {"bulk_modulus_in_GPa": 172, "shear_modulus_in_GPa": 74, "Young's_modulus_in_GPa": 194}, "notes_on_the_results": {"notes": ["Elastic constants in GPa (atoms relaxed under strains of about 2%, x along a and y in the plane of a and b): C₁₁ = 293, C₁₂ = 131, C₁₃ = 140, C₂₂ = 249, C₂₃ = 100, C₃₃ = 275, C₄₄ = 63.6, C₅₅ = 73.1, C₆₆ = 87.6.", "A polycrystal, by Hill's mean: bulk modulus 172 GPa, shear modulus 74.0 GPa, Young's modulus 194 GPa, Poisson's ratio 0.31."]}, "run_times": {"this_calculation": ["Our DFT code, revPBE relaxation in a fixed cell for the elastic constants, 7 runs (20 atoms, 1,404 k-points, spin-polarised): from 3.4 min (3 steps) to 6.7 min (6 steps) on 16 vCPUs, summing to 38 min."]}}